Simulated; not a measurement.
{"formula": "MgGa2Se4", "space_group": "I-4", "property": "band gap", "method": {"name": "HSE06, without phonons or spin–orbit coupling, but for the values that name the coupling", "program": "dft", "known_error": "In our tests on 150 semiconductors to which it gave 1 to 4 eV, HSE06 missed the measured gap by 0.3 eV on average, and was up to about 1 eV too narrow in ionic ones."}, "notes": ["The change that spin–orbit coupling makes to the gap is from HSE06 made self-consistent with it.", "In our tests on 16 gaps under 4 eV, HSE06 with the coupling was 0.2 eV narrower than measured on average, and it can be 1 eV narrower in an ionic crystal."], "caution": "The crystal's structure or ground state is in some doubt; see the notes after the results.", "values": {"band_gap_eV": 2.97, "gap_type": "direct", "valence_top_at": "Γ", "conduction_bottom_at": "Γ", "least_direct_gap_eV": 2.97, "band_gap_with_spin_orbit_eV": 2.83, "least_direct_gap_with_spin_orbit_eV": 2.83}, "measured": ["Measured: band gap 2.96 eV (defect chalcopyrite-like, tetragonal, powder, 300 K, UV-Vis-NIR diffuse reflectance)."], "structure": {"cell": {"a": 5.719, "c": 10.741}, "sites": [["Mg", "2a", 0, 0, 0], ["Ga", "2b", 0, 0, 0.5], ["Ga", "2c", 0, 0.5, 0.25], ["Se", "8g", 0.2308, 0.2445, 0.6357]], "relaxed_in": "r²SCAN+rVV10", "starting_structure": "a calculated one, made by putting other elements into a structure from the Materials Project or the Crystallography Open Database and relaxing it with the learned potential PET-OMat"}, "ground_state": {"method": "r²SCAN+rVV10", "program": "dft", "energy_above_hull_meV_per_atom": 0, "band_gap_eV": 2.5, "magnetic_order": "none"}, "notes_on_the_results": {"notes": ["The remaining notes are on the crystal's structure and ground state.", "Learned potentials relaxed some other structures of this formula and put them higher, and DFT didn't calculate them, so one may still be lower."]}, "run_times": {"this_property": ["HSE06 single point with band energies (7 atoms, 4×4×4 k-mesh, bands at 2 k-points): 25 s on 16 vCPUs (AMD EPYC).", "r²SCAN+SOC single point with band energies (7 atoms, 32 k-points, with a search for the band edges over many further k-points): 11 s on 16 vCPUs (AMD EPYC).", "HSE06+SOC single point with band energies (7 atoms, 4×4×4 k-mesh, bands at 1 k-point): 3.4 min on 16 vCPUs (AMD EPYC).", "r²SCAN single point, 2 runs (7 atoms): 7 s (4×4×4 k-mesh) and 14 s (245 k-points) on 4 vCPUs (AMD EPYC).", "r²SCAN single point with band energies, 5 runs (7 atoms, 4×4×4 k-mesh): from 8 s (bands at 15 k-points) to 14 s (bands at 62 k-points) on 4 vCPUs (AMD EPYC), summing to 53 s.", "Together these used 68 vCPU-minutes."]}}